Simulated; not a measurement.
{"film": "amorphous In–Zn oxide (In:Zn = 1:2)", "defect": "an oxygen vacancy", "method": "Plane-wave PAW DFT in VASP 6.6.1, with the potentials In_d, Ga_d_GW, Zn, O and H, at 450 eV, in a periodic amorphous cell of about 72 metal atoms, made self-consistent at the one k-point (¼, ¼, ¼). Each run begins with a rough one in PBEsol, which in a charged cell gives a BRMIX warning, as it starts from neutral atoms. Every run is a single point at a structure that r²SCAN relaxed in our DFT code, in a cell that a learned potential had quenched. A defect's structure is a minimum from a search about one site. It needn't be the lowest there, nor its charge the stable one. The cell has one defect for about 100 O, and a uniform background cancels any charge. Its O are matched to the perfect film's by the least movement, which also names any vacant site, and a distance from the defect is from the nearest of that site and its H. r²SCAN and LAK are meta-GGAs, and HSE06 is a screened hybrid. A hyperfine coupling, as ESR or ENDOR sees it, is between the cell's one unpaired electron and a nucleus, with the atoms at rest, scalar relativity and no spin–orbit coupling. It has an isotropic (Fermi contact) part and a dipolar one, and its principal values include both. The core's polarisation is included for O, and left out for the metals. The nuclear g-factors are 5.586 for ¹H, −0.758 for ¹⁷O, 1.231 for ¹¹⁵In, 1.344 for ⁶⁹Ga and 0.350 for ⁶⁷Zn, from PySCF's table. An atom's spin is that within its own sphere, so the atoms' spins add up to less than one, and H's small sphere holds only about 37% of a neutral H atom's. The spread is the share of the atoms over which the spin lies, by the participation ratio of their spins' sizes. The pattern's standard deviation is that in field of all the ESR lines together, resolved splittings included, from the couplings of all the cell's In, Ga and H, taken as those isotopes, over all directions, at a g of 2 and in a much greater field. It isn't one line's width, and where one nucleus gives most of it, ESR may see separate lines. In, Ga and Zn count as bonded to O within 2.65, 2.35 and 2.5 Å, and to H within 2.45, 2.2 and 2.25, and H to O within 1.3.", "film's_making": "The film is modelled by 7 cubic, periodic and stoichiometric cells of 156 atoms, with no surface and no hydrogen of their own. A learned potential cooled each from a melt, at 10 K/ps from 1,900 to 700 K, at no pressure. 1 more of this film's cells was dropped for beginning to crystallise. r²SCAN relaxed the cells to zero pressure, though a cube keeps a shear stress of about 1 GPa, and aged them: it put a vacancy (neutral, and +2) or a proton at each O, or a hydride beside each metal atom, relaxed, undid that and relaxed again, and kept any form that was over 0.04 eV lower with no O–O or metal–metal bond. A wider search can still find lower ones. A sputtered or ALD film isn't made so, and its structure may differ.", "known_errors": "Such a form is almost never the stable one, and many sites have none. Of about 2,100, 99% lay over the mean of the two neighbouring charges in HSE06, and a neutral H atom by 1.7 to 3.2 eV. In eight small radicals in r²SCAN, each element's largest principal values were on average within 3% of those of PySCF with all electrons. In another, whose spin lies in a p orbital of O, r²SCAN's isotropic part there was 50% too large, and HSE06's 4%. At a Zn with spin in its d shell, the core's term that is left out can exceed the isotropic coupling. In six defects' cells in r²SCAN, four k-points moved the largest isotropic coupling by at most 3%, though in three the gap closed, so a larger cell, which wasn't tried, might not hold the electron so. LAK's and HSE06's values are at r²SCAN's structure, and would differ at their own. No second code has repeated a film.", "lab_check": "Against the largest principal values at ten nuclei, of interstitial Zn in ZnSe, H in CaF₂, muonium in MgO and the radicals ZnH, GaO and InO, HSE06's median miss was 5%, with eight within 30%, which passes our bars of 15% and three quarters. r²SCAN's was 5%, and LAK's 6%. But the only Ga and In among them, in GaO and InO, were 46 and 68% too small in HSE06, 30 and 44% in r²SCAN, and 10 and 12% in LAK. We found no measured coupling of a vacancy, or in a film.", "series": "Hyperfine couplings: oxygen vacancies in amorphous In–Zn oxide (In:Zn = 1:2)", "cell": {"name": "cell 5, site 127", "atoms_with_no_defect": "In24 Zn48 O84", "side_Å": 12.48, "film's_density_g/cm³": 6.17}, "charge": "+1", "metals_about_the_vacant_site_in_the_perfect_film": "Zn4", "atoms_within_4_Å_of_the_defect_or_described_below,_by_their_numbers_in_this_cell,_xyz_in_Å": "the vacant site: 0.00 0.00 0.00; Zn 34: -0.79 -0.48 1.67; Zn 28: -1.13 0.88 -1.27; Zn 69: 1.18 1.63 -0.06; Zn 67: 0.27 -1.87 -1.46; O 129: -1.34 -0.92 -1.96; O 97: -0.59 1.28 2.43; O 91: 2.14 -1.19 -1.49; O 143: 0.02 3.13 0.29; O 110: 0.11 -2.12 2.32; O 102: -2.52 1.88 -0.46; O 151: 2.34 1.55 1.55; O 123: 2.30 1.80 -1.62; Zn 61: 3.14 -0.21 1.39; O 94: -0.64 1.67 -3.02; O 93: 0.68 -3.46 -0.34; O 106: -2.56 -1.32 2.16; In 10: -1.81 2.83 1.52; Zn 57: 1.08 2.32 2.90; O 107: 2.96 -2.12 1.46; Zn 66: 3.63 0.30 -1.51; In 19: -1.18 1.31 4.67", "about_this_form": ["In r²SCAN this form's highest filled level lies over the conduction edge or within 0.6 eV of it, so in a larger cell the band may take its electrons."], "electrons": "one more than O²⁻, OH⁻, H⁻ and H₂ need", "spin's_spread": {"r²SCAN": 0.118, "LAK": 0.103, "HSE06": 0.091}, "atom_with_the_most_spin_in_its_sphere": {"r²SCAN": "Zn 28", "LAK": "Zn 28", "HSE06": "Zn 28"}, "nuclei,_which_are_any_H_and_the_atoms_with_the_most_spin_or_contact_density": [{"nucleus": "⁶⁷Zn of atom 28", "neighbours": "O at 1.89, 1.94 and 1.98 Å; nearest metal Zn at 2.72 Å", "from_the_defect_Å": 1.92, "in_the_perfect_film": "O at 1.90, 1.97, 1.99 and 2.05 Å; nearest metal Zn at 2.84 Å", "moved_from_there_Å": 0.19, "spin_in_s,_p_and_d": {"r²SCAN": "0.025 0.031 0.011", "LAK": "0.026 0.034 0.011", "HSE06": "0.029 0.035 0.010"}, "isotropic_coupling_MHz": {"r²SCAN": 112, "LAK": 113, "HSE06": 127}, "principal_values_MHz": {"r²SCAN": [104, 108, 125], "LAK": [103, 108, 127], "HSE06": [118, 122, 141]}}, {"nucleus": "⁶⁷Zn of atom 69", "neighbours": "O at 1.92, 1.93 and 1.98 Å; nearest metal Zn at 2.72 Å", "from_the_defect_Å": 2.02, "in_the_perfect_film": "O at 1.95, 1.96, 1.96 and 2.01 Å; nearest metal Zn at 2.86 Å", "moved_from_there_Å": 0.07, "spin_in_s,_p_and_d": {"r²SCAN": "0.027 0.031 0.008", "LAK": "0.028 0.034 0.007", "HSE06": "0.031 0.034 0.007"}, "isotropic_coupling_MHz": {"r²SCAN": 121, "LAK": 121, "HSE06": 132}, "principal_values_MHz": {"r²SCAN": [113, 116, 133], "LAK": [113, 115, 136], "HSE06": [124, 126, 146]}}, {"nucleus": "⁶⁷Zn of atom 34", "neighbours": "O at 1.93, 1.99 and 2.02 Å; nearest metal In at 2.80 Å", "from_the_defect_Å": 1.91, "in_the_perfect_film": "O at 1.92, 1.99, 2.04 and 2.04 Å; nearest metal In at 2.82 Å", "moved_from_there_Å": 0.01, "spin_in_s,_p_and_d": {"r²SCAN": "0.024 0.022 0.005", "LAK": "0.023 0.023 0.007", "HSE06": "0.026 0.024 0.005"}, "isotropic_coupling_MHz": {"r²SCAN": 111, "LAK": 99, "HSE06": 114}, "principal_values_MHz": {"r²SCAN": [105, 108, 119], "LAK": [93, 95, 109], "HSE06": [108, 111, 124]}}, {"nucleus": "¹⁷O of atom 129", "neighbours_(and_how_many_O_each_metal_has)": "Zn at 1.94 Å (4 O), Zn at 1.94 Å (3 O), In at 2.28 Å (5 O), In at 2.35 Å (6 O)", "from_the_defect_Å": 2.55, "in_the_perfect_film": "Zn at 1.99 Å (4 O), Zn at 2.05 Å (4 O), In at 2.26 Å (6 O), In at 2.26 Å (5 O)", "moved_from_there_Å": 0.31, "spin_in_s,_p_and_d": {"r²SCAN": "0.005 0.045 0.000", "LAK": "0.005 0.051 0.000", "HSE06": "0.006 0.044 0.000"}, "isotropic_coupling_MHz": {"r²SCAN": -45.4, "LAK": -48.6, "HSE06": -49.0}, "principal_values_MHz": {"r²SCAN": [-36.6, -36.6, -63.1], "LAK": [-39.5, -39.8, -66.5], "HSE06": [-39.9, -40.1, -67.0]}}, {"nucleus": "¹⁷O of atom 97", "neighbours_(and_how_many_O_each_metal_has)": "Zn at 1.93 Å (3 O), Zn at 2.02 Å (4 O), In at 2.17 Å (6 O), In at 2.31 Å (6 O)", "from_the_defect_Å": 2.81, "in_the_perfect_film": "Zn at 1.99 Å (4 O), Zn at 2.00 Å (4 O), In at 2.16 Å (6 O), In at 2.22 Å (6 O)", "moved_from_there_Å": 0.1, "spin_in_s,_p_and_d": {"r²SCAN": "0.005 0.035 0.000", "LAK": "0.005 0.039 0.000", "HSE06": "0.005 0.034 0.000"}, "isotropic_coupling_MHz": {"r²SCAN": -42.3, "LAK": -43.4, "HSE06": -45.3}, "principal_values_MHz": {"r²SCAN": [-35.3, -35.5, -56.0], "LAK": [-36.0, -36.3, -58.0], "HSE06": [-38.3, -38.4, -59.4]}}, {"nucleus": "¹¹⁵In of atom 19", "neighbours": "O at 2.08, 2.16, 2.18, 2.21, 2.28 and 2.31 Å; nearest metal Zn at 3.04 Å", "from_the_defect_Å": 4.99, "in_the_perfect_film": "O at 2.10, 2.17, 2.20, 2.21, 2.22 and 2.28 Å; nearest metal Zn at 3.03 Å", "moved_from_there_Å": 0.01, "spin_in_s,_p_and_d": {"r²SCAN": "0.003 0.001 0.001", "LAK": "0.002 0.001 0.001", "HSE06": "0.003 0.001 0.001"}, "isotropic_coupling_MHz": {"r²SCAN": 81.9, "LAK": 63.5, "HSE06": 69.4}, "principal_values_MHz": {"r²SCAN": [80.5, 80.6, 84.6], "LAK": [61.9, 62.0, 66.5], "HSE06": [67.9, 67.9, 72.3]}}], "ESR_pattern's_standard_deviation_mT": {"whole": {"r²SCAN": 19.2, "LAK": 13.6, "HSE06": 15.3}, "without_the_nucleus_that_adds_most": {"r²SCAN": 17.3, "LAK": 11.9, "HSE06": 13.5}}, "run_times": ["r²SCAN single point with spin, and hyperfine couplings, in VASP (155 atoms): 2,272 s on 16 vCPUs (AMD EPYC).", "LAK single point with spin, and hyperfine couplings, in VASP (155 atoms): 2,924 s on 16 vCPUs (AMD EPYC).", "HSE06 single point with spin, and hyperfine couplings, in VASP (155 atoms): 4,375 s on 32 vCPUs (Intel Xeon)."]}